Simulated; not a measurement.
{"formula": "AgAu6Zn5", "space_group": "Cmmm", "property": "Bader charges", "method": {"name": "r²SCAN, with Bader's analysis of the density", "program": "our DFT code", "known_error": "In our tests on over 100 crystals, our DFT code's and VASP's mean charges of an element differed by 0.01 e in the median, and by about 0.3 e at most, in perchlorates, where our DFT code's match a calculation with all the electrons."}, "notes": ["A Bader charge is not an oxidation state: in a salt it's usually smaller, and in an alloy it also counts how the atoms share the space.", "Our own script averages the atoms' charges, and gives any maximum of the density on a bond between two like atoms of a non-metal or metalloid to those atoms.", "Electrons between the atoms, as in an electride, count as an atom's unless the density has a maximum there.", "The values leave out spin–orbit coupling."], "values": {"mean_charges_e": {"Ag": 0.17, "Au": -0.56, "Zn": 0.63}, "mean_basin_volumes_Å3": {"Ag": 15.4, "Au": 19.9, "Zn": 11.4}}, "structure": {"cell": {"a": 4.439, "b": 13.466, "c": 6.407}, "sites": [["Ag", "2a", 0, 0, 0], ["Au", "4l", 0, 0.5, 0.2694], ["Au", "8n", 0, 0.1752, 0.2498], ["Zn", "2d", 0, 0, 0.5], ["Zn", "4i", 0, 0.3435, 0], ["Zn", "4j", 0, 0.3339, 0.5]], "relaxed_in": "r²SCAN", "starting_structure": "a calculated one from the Alexandria database"}, "ground_state": {"method": "r²SCAN", "program": "our DFT code", "energy_above_hull_meV_per_atom": 13, "magnetic_order": "none"}, "notes_on_the_results": {"notes": ["The remaining notes are on the crystal's structure and ground state.", "The crystal's relaxation began in space group C2/m with 12 atoms in the primitive cell, and ended within 0.03 Å of the higher symmetry of space group Cmmm."]}, "run_times": {"this_property": ["Our DFT code, r²SCAN single point with Bader charges (12 atoms, 480 k-points): 30 s on 16 vCPUs (AMD EPYC)."]}}